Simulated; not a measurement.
{"formula": "V3CrRh6", "space_group": "P2_1/m", "property": "Bader charges", "method": {"name": "r²SCAN, with Bader's analysis of the density", "program": "our DFT code", "known_error": "In our tests on over 100 crystals, our DFT code's and VASP's mean charges of an element differed by 0.01 e in the median, and by about 0.3 e at most, in perchlorates, where our DFT code's match a calculation with all the electrons."}, "notes": ["Sites are numbered by element in the order of the structure's list, and are given only where an element's atoms differ by 0.05 e or more.", "A Bader charge is not an oxidation state: in a salt it's usually smaller, and in an alloy it also counts how the atoms share the space.", "Our own script averages the atoms' charges, and gives any maximum of the density on a bond between two like atoms of a non-metal or metalloid to those atoms.", "Electrons between the atoms, as in an electride, count as an atom's unless the density has a maximum there.", "The remaining notes are on the crystal's structure and ground state.", "r²SCAN puts the magnetic metals Cr, Fe and Co too low in energy beside many of their compounds, so one that has been made can seem unstable, most of all where that element is among its competing phases.", "A non-collinear magnetic order, of which none was calculated, may be lower.", "r²SCAN can give a metal moments that are too large, or that the real one lacks, and can choose the wrong order."], "caution": "The crystal's structure or ground state is in some doubt; see the notes after the results.", "structure": {"cell": {"a": 7.158, "b": 4.283, "c": 9.372, "beta": 110.04}, "sites": [["V", "2e", 0.0961, 0.25, 0.2269], ["V", "2e", 0.298, 0.25, 0.0295], ["V", "2e", 0.6848, 0.25, 0.6341], ["Cr", "2e", 0.8981, 0.25, 0.4293], ["Rh", "2e", 0.0858, 0.25, 0.7265], ["Rh", "2e", 0.2896, 0.25, 0.5261], ["Rh", "2e", 0.4972, 0.25, 0.3301], ["Rh", "2e", 0.4954, 0.25, 0.831], ["Rh", "2e", 0.7008, 0.25, 0.1317], ["Rh", "2e", 0.8899, 0.25, 0.9289]], "relaxed_in": "r²SCAN", "starting_structure": "a calculated one from the Alexandria database"}, "values": {"mean_charges_e": {"V": 1.14, "Cr": 0.79, "Rh": -0.7}, "charges_of_unlike_sites_e": {"V1": 1.05, "V2": 1.22, "V3": 1.14, "Rh1": -0.82, "Rh2": -0.84, "Rh3": -0.7, "Rh4": -0.42, "Rh5": -0.57, "Rh6": -0.85}, "mean_basin_volumes_Å3": {"V": 9.6, "Cr": 10.3, "Rh": 16.0}}, "ground_state": {"method": "r²SCAN", "program": "our DFT code", "energy_above_hull_meV_per_atom": 31, "magnetic_order": "antiferromagnetic"}, "notes_on_the_results": {"notes": ["The remaining notes are on the crystal's structure and ground state.", "In its magnetic order, a distortion shifts atoms by up to 0.03 Å, which is averaged out in the structure that is given."]}, "run_times": {"this_property": ["Our DFT code, r²SCAN single point with Bader charges (40 atoms, 180 k-points, spin-polarised): 16 min on 16 vCPUs (Intel Xeon)."]}}